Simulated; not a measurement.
{"formula": "Al2Mo3O12", "space_group": "Pbcn", "property": "electronic permittivity and Born charges", "method": {"name": "HSE06 perturbation theory, with the ions held, on the structure from r²SCAN", "program": "dft", "known_error": "In our tests of HSE06 on 19 crystals without moments, the electronic permittivity was typically 2% from the measured one, and at worst 35% too low."}, "notes": ["The indices and the reflectance, at normal incidence, hold well below the gap and above the vibrations, and the polarisability is by Clausius and Mossotti's relation. A single permittivity is a mean over directions, and the single index and the reflectance follow from the mean electronic permittivity. The principal indices are listed lowest first, and the birefringence is their spread.", "Tensors have x along a and y in the plane of a and b, and a Born tensor is that of the atom at its site's listed position, with a row for each direction of the field. An element's sites are numbered in the structure's order.", "The structure's stability wasn't tested in HSE06.", "The remaining notes are on the crystal's structure and ground state.", "In a wide-gap oxide of Ti, V, Nb, Ta, Mo or W, the gap in r²SCAN is typically 0 to 15% below the measured edge of absorption, by our tests."], "values": {"electronic_permittivity": 2.94, "refractive_index": 1.71, "principal_refractive_indices": [1.702, 1.717, 1.724], "birefringence": 0.022, "reflectance_below_the_gap": 0.069, "electronic_polarisability_Å3_per_formula_unit": 24.3, "electronic_permittivity_tensor": [[2.9, 0, 0], [0, 2.97, 0], [0, 0, 2.95]], "born_charges_e": [{"site": "Al", "mean": 4.44, "tensor": [[4.32, -0.08, -0.51], [0.15, 4.54, 0.26], [-0.22, -0.61, 4.46]]}, {"site": "Mo1", "mean": 3.93, "tensor": [[3.35, 0, 0.22], [0, 4.29, 0], [0.09, 0, 4.16]]}, {"site": "Mo2", "mean": 4.05, "tensor": [[4.22, 0.14, 0.58], [-0.08, 3.98, -0.29], [0.17, -0.42, 3.96]]}, {"site": "O1", "mean": -1.68, "tensor": [[-2.78, 0.85, 0.47], [0.94, -1.31, -0.13], [0.33, -0.16, -0.94]]}, {"site": "O2", "mean": -1.78, "tensor": [[-1.27, 0.6, -0.68], [0.73, -1.81, 1.19], [-0.83, 1.2, -2.25]]}, {"site": "O3", "mean": -1.67, "tensor": [[-1.54, 0.8, 0.61], [0.89, -1.95, -0.75], [0.7, -0.76, -1.5]]}, {"site": "O4", "mean": -1.77, "tensor": [[-0.88, 0.26, 0.17], [0.14, -3.35, -0.8], [0.07, -0.69, -1.06]]}, {"site": "O5", "mean": -1.71, "tensor": [[-0.93, 0.11, 0.02], [-0.01, -1.0, 0.55], [0.12, 0.72, -3.18]]}, {"site": "O6", "mean": -1.87, "tensor": [[-2.79, -0.97, -1.25], [-0.79, -1.24, -0.43], [-1.13, -0.61, -1.58]]}]}, "structure": {"cell": {"a": 12.541, "b": 9.048, "c": 9.13}, "sites": [["Al", "8d", 0.1195, 0.2502, 0.0356], ["Mo", "4c", 0, 0.5242, 0.25], ["Mo", "8d", 0.1452, 0.1019, 0.3799], ["O", "8d", 0.0208, 0.1796, 0.4239], ["O", "8d", 0.0628, 0.3652, 0.8825], ["O", "8d", 0.0965, 0.4102, 0.1667], ["O", "8d", 0.1401, 0.0906, 0.9069], ["O", "8d", 0.1722, 0.1365, 0.1935], ["O", "8d", 0.2439, 0.1802, 0.4929]], "relaxed_in": "r²SCAN", "starting_structure": "a calculated one from the Materials Project"}, "ground_state": {"method": "r²SCAN", "program": "dft", "energy_above_hull_meV_per_atom": 0, "magnetic_order": "none"}, "run_times": {"this_property": ["HSE06 single point (68 atoms, 4 k-points): 51 s on 16 vCPUs (AMD EPYC).", "HSE06 DFPT permittivity and Born charges with their ground state (68 atoms, 4 k-points): 20 min on 32 vCPUs (AMD EPYC).", "Together these used 11 vCPU-hours."]}}